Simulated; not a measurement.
{"material": "amorphous SiO₂/largely crystalline HfO₂ with an oxide layer of Ra", "family": "dipole layers between amorphous silica and largely crystalline hafnia", "design": {"dopant": "Ra", "codopant": null, "share": 50}, "added_cations_1e14_per_cm2": {"Ra": 7.26}, "method": "Learned potentials made this structure. NEP89 quenched the two films, and PET-MAD relaxed them, and then, with every mass set to 25 u, melted the middle of the stack at 5000 K, held it at 3200 K for 4.5 ps, cooled it to 1400 K in 9 ps and then to 100 K, and relaxed it. r²SCAN at 500 eV (PAW, Γ point, dipole correction) then relaxed it for up to 12 steps, towards 0.12 eV/Å. Atoms tagged 0 stayed where the potentials put them, and those tagged 2 moved as one body. The undoped stacks' and crystalline oxides' values were calculated beforehand in the DFT code, with the same PAW files. A threshold shift is the vacuum step of a blank, which is the same stack with a layer of HfO₂, less this stack's.", "check_against_measurements": "This method missed its check: for six elements, differences between mean shifts were 0.32 V off, where 0.25 was allowed and predicting no change gives 0.44. That supports a large change's direction, and not its size. The other quantities are unchecked. No measured shift was compared for Ra.", "limits": "There is no silicon channel, gate metal or fixed charge, and the layer was put at the interface by hand. The potentials have no explicit long-range electrostatics. PET-MAD's energies favour large dipoles more than r²SCAN's do, so it probably exaggerates differences between layers. The slab's free faces can set its gap. The melt's height is fixed by an assumed volume for each oxide, which the added thickness mostly repeats.", "note": "This is one small glass. Its step scatters from glass to glass by 0.6 to 1.2 V, depending on the layer, so only the mean of many is a prediction. A state's shares are as the DFT code divides it among the atoms, and another division would give other shares.", "zero_of_the_shifts": "The blank only adds HfO₂ to HfO₂, which should shift nothing, yet its vacuum step lies 0.26 ± 0.05 V from that of the stack with no layer, for an unknown cause. So the zero of these shifts is unsure by about that much, and those from the blank were mostly more negative than the measured ones.", "threshold_shift_of_all_cells_V": {"mean": -1.057, "standard_error": 0.083, "cells": 127, "mean_from_the_stack_with_no_layer": -0.793}, "r2SCAN": {"vacuum_step_hafnia_less_silica_eV": -1.372, "slab_gap_eV": 3.716, "highest_filled_state_shares": {"O": 0.94, "Si": 0.04, "Hf": 0.0, "Ra": 0.02}, "lowest_empty_state_shares": {"O": 0.43, "Si": 0.0, "Hf": 0.53, "Ra": 0.04}, "threshold_shift_V": -0.187, "largest_force_left_eV_per_angstrom": 0.15, "dopants": {"Ra": {"effective_coordination_number": 5.71, "oxygen_bond_angstrom": 2.766, "share_of_its_oxygens_on_Si": 0.41, "share_of_its_oxygens_on_Hf": 0.68}}, "Si_O_Si_bridges": 43, "oxygens_on_one_Si": 10, "O_O_bonds": 0}, "structure_from_the_learned_potentials": {"cell_angstrom": [10.5, 10.5, 30.0], "elements": "O O Si O O O O Si Si O O Si O O O Si O O Si Si Si O O Si O O O Si O O Si Si O O O O O Si Si O O O Si Si O O Si O O Si O O O O O O O O O Si O Si Si O O O O Si Si O O Si O Hf O Hf O Hf Hf O O Hf Hf O O O O Hf O O O O O O O Hf O Hf O Hf O Hf O O Hf O O Hf O O O Hf O Hf O O O O O Hf O O O Hf O O O O Hf Hf O Hf Hf Hf O O O Hf O O O O O Hf O O O Ra O Ra Ra Ra O Ra O Ra O Ra O Ra", "tags": "0111010001010011100100100000110011000100101011101110101000011010111101111122111211212222112221121111121221112222222211111211121212211212222112221111111111111111", "positions_angstrom": [[2.293, 9.936, 7.112], [6.99, 0.275, 10.538], [1.582, 0.716, 12.554], [3.118, 5.375, 10.747], [10.026, 10.475, 7.317], [9.176, 6.082, 12.084], [7.614, 9.796, 6.008], [3.198, 8.731, 6.518], [0.568, 2.601, 8.585], [5.563, 1.961, 11.966], [9.346, 1.275, 5.22], [4.168, 1.691, 11.131], [1.461, 1.271, 8.593], [9.196, 4.045, 5.352], [7.186, 0.4, 13.363], [6.532, 6.344, 9.701], [6.579, 5.035, 10.578], [6.15, 9.936, 8.164], [1.002, 10.329, 8.012], [6.136, 6.187, 17.046], [3.392, 6.002, 7.394], [3.493, 7.612, 7.671], [8.638, 4.314, 13.996], [0.441, 7.893, 5.718], [5.853, 1.203, 6.202], [0.282, 7.858, 7.359], [1.754, 5.787, 7.461], [6.083, 5.442, 6.66], [7.998, 7.184, 9.988], [4.467, 0.463, 10.106], [0.398, 6.431, 8.17], [9.341, 2.633, 6.141], [6.291, 4.738, 16.283], [3.84, 2.985, 10.278], [2.081, 8.043, 5.446], [0.166, 2.857, 7.043], [4.703, 9.292, 6.036], [3.038, 4.203, 9.643], [6.062, 10.117, 6.548], [10.09, 9.16, 5.136], [4.364, 6.746, 12.557], [6.029, 2.026, 8.663], [3.888, 6.808, 11.028], [9.2, 10.286, 5.912], [0.992, 9.426, 9.361], [1.533, 3.747, 9.243], [1.264, 8.762, 10.772], [9.614, 5.577, 7.574], [10.303, 8.243, 11.321], [6.994, 1.093, 11.948], [9.811, 2.512, 9.623], [6.267, 6.156, 8.103], [2.555, 7.776, 10.787], [4.55, 5.86, 6.193], [0.246, 1.3, 11.82], [10.116, 6.56, 5.206], [7.469, 5.895, 5.886], [5.995, 3.833, 6.663], [8.076, 2.392, 7.121], [5.92, 0.527, 9.331], [2.961, 1.474, 12.178], [9.087, 5.544, 5.997], [9.768, 2.479, 11.228], [3.85, 4.76, 8.364], [1.747, 9.711, 12.002], [8.254, 2.174, 11.76], [5.166, 7.221, 10.115], [9.813, 4.93, 13.09], [6.465, 2.39, 7.146], [4.588, 6.532, 17.358], [0.124, 6.414, 9.745], [9.42, 6.97, 10.75], [9.877, 9.37, 21.203], [7.785, 2.323, 21.014], [4.564, 0.571, 22.854], [8.056, 1.833, 24.433], [4.179, 1.408, 18.762], [2.238, 1.413, 18.376], [3.174, 8.007, 17.887], [6.302, 2.984, 24.862], [3.111, 9.472, 21.236], [7.843, 3.86, 17.327], [9.802, 4.418, 23.331], [9.964, 2.213, 21.382], [4.564, 5.821, 22.849], [9.809, 0.542, 24.807], [1.053, 0.576, 22.85], [4.558, 7.08, 24.43], [1.771, 3.493, 18.756], [10.314, 3.778, 12.004], [9.812, 8.234, 24.86], [8.06, 8.549, 23.047], [4.561, 8.548, 23.042], [9.008, 7.324, 19.731], [0.182, 1.298, 18.942], [4.557, 1.833, 24.433], [1.973, 9.852, 18.109], [4.715, 8.023, 20.838], [9.834, 4.779, 20.981], [7.967, 5.743, 20.481], [5.91, 1.835, 20.801], [1.054, 1.834, 24.432], [7.954, 9.509, 18.274], [1.053, 3.3, 23.04], [1.055, 7.084, 24.427], [3.548, 6.896, 19.791], [0.521, 8.641, 15.226], [1.434, 10.162, 15.986], [6.313, 0.543, 24.805], [4.556, 3.295, 23.038], [2.806, 5.791, 24.792], [9.809, 9.67, 23.334], [8.052, 5.826, 22.85], [2.805, 4.414, 23.328], [8.054, 3.299, 23.042], [1.048, 5.824, 22.847], [1.622, 6.868, 17.71], [3.273, 8.976, 16.048], [6.734, 4.286, 21.164], [0.992, 3.486, 20.58], [2.52, 4.469, 21.23], [2.806, 8.231, 24.858], [6.612, 7.254, 20.683], [4.487, 0.483, 20.53], [2.187, 1.556, 20.598], [6.307, 5.791, 24.806], [6.129, 9.683, 21.19], [6.306, 8.233, 24.864], [8.856, 0.866, 18.102], [6.312, 9.666, 23.336], [8.064, 0.576, 22.852], [0.356, 0.596, 20.813], [7.959, 9.019, 20.245], [6.305, 4.418, 23.333], [10.021, 0.207, 16.629], [9.804, 2.985, 24.86], [2.806, 0.542, 24.8], [8.058, 7.081, 24.434], [2.805, 2.982, 24.858], [2.134, 1.661, 16.46], [8.382, 0.569, 20.123], [1.058, 8.55, 23.036], [9.803, 5.792, 24.802], [2.809, 9.666, 23.333], [4.662, 9.204, 19.147], [0.58, 5.426, 13.952], [7.053, 5.585, 18.458], [2.223, 7.446, 13.805], [9.544, 4.557, 16.915], [5.794, 9.919, 16.372], [6.172, 4.746, 12.968], [4.507, 4.269, 19.586], [7.72, 1.888, 16.758], [9.471, 7.436, 16.819], [1.354, 0.655, 14.134], [1.547, 4.372, 16.261], [8.185, 2.991, 19.131], [1.04, 7.111, 20.56], [6.837, 7.439, 16.346], [9.187, 1.631, 14.449]]}, "structure_after_r2SCAN": {"cell_angstrom": [10.5, 10.5, 30.0], "elements": "O O Si O O O O Si Si O O Si O O O Si O O Si Si Si O O Si O O O Si O O Si Si O O O O O Si Si O O O Si Si O O Si O O Si O O O O O O O O O Si O Si Si O O O O Si Si O O Si O Hf O Hf O Hf Hf O O Hf Hf O O O O Hf O O O O O O O Hf O Hf O Hf O Hf O O Hf O O Hf O O O Hf O Hf O O O O O Hf O O O Hf O O O O Hf Hf O Hf Hf Hf O O O Hf O O O O O Hf O O O Ra O Ra Ra Ra O Ra O Ra O Ra O Ra", "tags": "0111010001010011100100100000110011000100101011101110101000011010111101111122111211212222112221121111121221112222222211111211121212211212222112221111111111111111", "positions_angstrom": [[2.293, 9.936, 7.112], [6.956, 0.269, 10.561], [1.554, 0.754, 12.569], [3.103, 5.403, 10.744], [10.026, 10.475, 7.317], [9.05, 6.164, 12.044], [7.614, 9.796, 6.008], [3.198, 8.731, 6.518], [0.568, 2.601, 8.585], [5.545, 2.013, 11.935], [9.346, 1.275, 5.22], [4.149, 1.701, 11.119], [1.461, 1.271, 8.593], [9.196, 4.045, 5.352], [7.041, 0.437, 13.393], [6.475, 6.37, 9.713], [6.533, 5.077, 10.602], [6.15, 9.936, 8.164], [1.002, 10.329, 8.012], [5.515, 6.449, 16.949], [3.392, 6.002, 7.394], [3.493, 7.612, 7.671], [8.494, 4.35, 13.889], [0.441, 7.893, 5.718], [5.853, 1.203, 6.202], [0.282, 7.858, 7.359], [1.754, 5.787, 7.461], [6.083, 5.442, 6.66], [7.923, 7.248, 9.945], [4.452, 0.476, 10.09], [0.398, 6.431, 8.17], [9.341, 2.633, 6.141], [5.697, 4.962, 16.236], [3.765, 2.978, 10.276], [2.081, 8.043, 5.446], [0.166, 2.857, 7.043], [4.703, 9.292, 6.036], [3.015, 4.23, 9.65], [6.062, 10.117, 6.548], [10.09, 9.16, 5.136], [4.202, 6.894, 12.601], [6.029, 2.026, 8.663], [3.808, 6.866, 11.055], [9.2, 10.286, 5.912], [0.948, 9.438, 9.346], [1.511, 3.772, 9.226], [1.2, 8.792, 10.766], [9.614, 5.577, 7.574], [10.225, 8.295, 11.287], [6.958, 1.119, 11.956], [9.799, 2.48, 9.605], [6.267, 6.156, 8.103], [2.47, 7.797, 10.741], [4.55, 5.86, 6.193], [0.255, 1.399, 11.844], [10.116, 6.56, 5.206], [7.469, 5.895, 5.886], [5.995, 3.833, 6.663], [8.076, 2.392, 7.121], [5.914, 0.527, 9.336], [2.984, 1.44, 12.207], [9.087, 5.544, 5.997], [9.727, 2.506, 11.215], [3.85, 4.76, 8.364], [1.67, 9.754, 11.989], [8.242, 2.14, 11.782], [5.097, 7.234, 10.122], [9.674, 4.987, 13.009], [6.465, 2.39, 7.146], [3.972, 6.789, 17.303], [0.064, 6.447, 9.731], [9.34, 7.025, 10.713], [9.064, 9.725, 21.302], [6.995, 2.766, 21.057], [3.812, 0.954, 22.945], [7.304, 2.216, 24.524], [3.296, 1.841, 18.954], [1.371, 1.747, 18.446], [2.7, 8.348, 17.968], [5.55, 3.367, 24.953], [2.414, 9.836, 21.334], [7.246, 4.196, 17.366], [9.05, 4.801, 23.422], [9.112, 2.719, 21.46], [3.811, 6.204, 22.94], [9.057, 0.925, 24.898], [0.301, 0.959, 22.941], [3.806, 7.463, 24.521], [0.941, 3.834, 18.847], [10.191, 3.874, 11.896], [9.06, 8.616, 24.951], [7.307, 8.932, 23.138], [3.809, 8.93, 23.133], [8.299, 7.653, 19.798], [-0.635, 1.395, 18.911], [3.805, 2.216, 24.524], [1.451, 10.181, 18.099], [4.046, 8.317, 20.967], [9.125, 5.228, 21.054], [7.269, 5.985, 20.348], [5.165, 2.176, 20.858], [0.302, 2.216, 24.523], [7.137, 9.702, 18.325], [0.301, 3.683, 23.131], [0.303, 7.467, 24.518], [2.927, 7.226, 19.857], [0.172, 8.826, 15.229], [1.063, 10.316, 16.013], [5.561, 0.926, 24.896], [3.804, 3.678, 23.129], [2.054, 6.174, 24.883], [9.057, 10.053, 23.425], [7.3, 6.209, 22.941], [2.053, 4.797, 23.419], [7.302, 3.682, 23.133], [0.296, 6.207, 22.938], [1.07, 7.328, 17.798], [2.886, 9.278, 16.079], [5.956, 4.708, 21.302], [0.275, 3.905, 20.7], [1.844, 4.824, 21.329], [2.054, 8.614, 24.949], [5.92, 7.568, 20.719], [3.789, 0.762, 20.554], [1.143, 1.955, 20.651], [5.555, 6.174, 24.897], [5.434, 10.01, 21.306], [5.554, 8.616, 24.955], [8.156, 0.895, 17.98], [5.56, 10.049, 23.427], [7.312, 0.958, 22.942], [-0.663, 1.043, 20.872], [7.206, 9.303, 20.301], [5.553, 4.801, 23.424], [9.307, 0.13, 16.626], [9.052, 3.368, 24.951], [2.054, 0.924, 24.892], [7.306, 7.464, 24.525], [2.053, 3.365, 24.949], [1.067, 1.969, 16.525], [7.665, 0.983, 20.108], [0.306, 8.933, 23.127], [9.051, 6.175, 24.893], [2.057, 10.049, 23.424], [4.006, 9.538, 19.305], [0.425, 5.465, 13.885], [6.377, 6.011, 18.366], [1.934, 7.583, 13.841], [8.89, 4.992, 16.969], [5.487, 9.968, 15.464], [6.027, 4.855, 13.025], [3.818, 4.562, 19.632], [7.279, 2.239, 16.798], [8.89, 7.828, 16.885], [1.348, 0.72, 14.145], [0.942, 4.889, 16.451], [7.38, 3.791, 19.346], [0.335, 7.565, 20.621], [6.228, 7.602, 16.099], [9.138, 1.859, 14.534]]}, "run_times": ["melt and quench of 2 cells with the learned potential PET-MAD, 64 runs (160 atoms): 1,939 to 7,159 s each on 4 vCPUs (AMD EPYC, Intel Xeon).", "r²SCAN relaxation, 127 runs (160 atoms): 325 to 2,593 s each on 16 vCPUs (AMD EPYC, Intel Xeon).", "HSE06 single point, 4 runs (160 atoms): 514 to 801 s each on 16 vCPUs (AMD EPYC, Intel Xeon)."]}